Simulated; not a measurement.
{"formula": "TiVS4", "space_group": "C2/m", "property": "magnetic ground state among collinear orders", "method": {"name": "r²SCAN+rVV10", "program": "dft", "known_error": "On metals of V to Ni other than oxides and halides in our tests, it told rightly whether a magnet has a net moment or is an antiferromagnet in 82 of 96, made strong magnets' net moments 14% too large on average, and gave moments to 13 of 22 that have no magnetic order. Its competing phases and elements may have used any of our builds. Put on one zero, their energies agreed within 0.13 meV per atom in nine of ten, but about one magnetic run in fifty ended in another state."}, "notes": ["The moments are spins alone, and a site's is that within a sphere whose radius is about 0.4 of its atom's shortest bond.", "A label such as S1 counts that element's sites, in the structure's order.", "The polarisation is averaged over about 0.1 eV.", "Moments that are too large can reverse the polarisation's sign, as they do in iron.", "In our tests, without rVV10, r²SCAN made most magnetic metals' net moments too large, a few by over half. A weak moment can be several times too large, and even a large one may not be real.", "Without a U, r²SCAN+rVV10 can turn an insulating sulfide or selenide with moments into a metal, as r²SCAN did GaV₄S₈ in our tests, though most such metals had no gap in HSE06 either."], "caution": "Some of these results are doubtful; see the notes after them.", "structure": {"cell": {"a": 12.859, "b": 3.325, "c": 5.772, "beta": 116.45}, "sites": [["Ti", "2a", 0, 0, 0], ["V", "2d", 0, 0.5, 0.5], ["S", "4i", 0.1226, 0, 0.4607], ["S", "4i", 0.3757, 0, 0.0454]], "relaxed_in": "r²SCAN+rVV10", "starting_structure": "a calculated one from the Alexandria database"}, "values": {"magnetic_order": "ferromagnetic", "kind_of_order_is_decided_in_this_method": false, "net_moment_μB_per_formula_unit": 1.03, "magnetisation_T": 0.11, "site_moments_μB": {"Ti": 0.1, "V": 1.07, "S1": -0.09, "S2": -0.06}, "spin_polarisation_at_fermi_level_percent": 83, "list_of_orders": [{"order": "parallel spins", "energy_meV_per_magnetic_atom": 0}, {"order": "spins opposed in none of the V–V pairs at 3.32 Å, none at 5.77 Å and 4/7 at 6.65 Å", "energy_meV_per_magnetic_atom": 3.4}, {"order": "spins opposed in none of the V–V pairs at 3.32 Å, half at 5.77 Å and 2/7 at 6.65 Å", "energy_meV_per_magnetic_atom": 37}, {"order": "spins opposed in half of the V–V pairs at 3.32 Å, half at 5.77 Å and 4/7 at 6.65 Å", "energy_meV_per_magnetic_atom": 65}, {"order": "spins opposed in all of the V–V pairs at 3.32 Å, all at 5.77 Å and 2/7 at 6.65 Å", "energy_meV_per_magnetic_atom": 79}]}, "ground_state": {"method": "r²SCAN+rVV10", "program": "dft", "energy_above_hull_meV_per_atom": 35}, "notes_on_the_results": {"notes": ["By their coarse meshes of k-points, the list's energies can be several meV off.", "The magnetic order is undecided, since the lowest states are too close to rank with confidence. One of them has opposed spins and no net moment, and the values are for another.", "This is the lowest state found from 13 collinear starts. The list's distances and energies, per V, are from rougher runs with fewer k-points, on the structure relaxed from parallel spins. With the two compared states relaxed and with the full k-points, the best other state lies 2.4 meV per V higher. The list leaves out further states, from +74 up."]}}